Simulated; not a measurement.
{"formula": "Na2CrTi2Se6", "space_group": "P-1", "property": "relaxed structure and formation energy", "method": {"name": "r²SCAN", "program": "dft", "known_error": "On compounds other than oxides and halides in our tests, it missed measured formation enthalpies by 0.06 eV per atom and volumes by 1.6% on average. Its competing phases and elements may have used any of our builds. Put on one zero, their energies agreed within 0.13 meV per atom in nine of ten, but about one magnetic run in fifty ended in another state."}, "notes": ["A learned potential took the relaxation's first steps, and DFT finished it. No distortion of lower symmetry was looked for, except any that an order of spins or orbitals brings, so the crystal may be unstable against one.", "The hull is built from a list of measured and predicted phases of these elements, in the same method. Most of those were relaxed by a learned potential and then loosely by DFT, which in a few left the potential's cell as it was.", "In our tests the cohesive energies of 22 transition metals missed by 0.4 eV per atom on average, and a compound carries its elements' errors in proportion.", "A label such as Se1 counts that element's sites, in the structure's order.", "Our list of phases has no other structure of this formula, so none was compared.", "r²SCAN can choose the wrong magnetic order, or give one to a crystal that really has none."], "caution": "Some of these results are doubtful; see the notes after them.", "values": {"formation_energy_eV_per_atom": -1.27, "energy_above_hull_meV_per_atom": 9, "cohesive_energy_eV_per_atom": 4.01, "band_gap_eV": 0.36, "gap_is_direct": false, "least_direct_gap_eV": 0.46, "density_g_per_cm3": 4.48, "volume_Å3_per_atom": 22.49, "magnetic_order": "ferromagnetic", "kind_of_order_is_decided_in_this_method": false, "net_moment_μB_per_formula_unit": 4.0, "dimensions_of_bonding": 3, "is_polar": false, "nearest_neighbours_Å": {"Cr–Se": 2.55, "Ti–Se": 2.55, "Na–Se": 2.94}, "neighbours": {"Na": "6 Se at 2.94 to 2.99 Å [NaSe₆ octahedron, angles 75 to 107°]", "Cr": "6 Se (4 at 2.55 and 2 at 2.57 Å) [CrSe₆ octahedron]", "Ti": "6 Se at 2.55 to 2.67 Å and 1 Ti at 3.40 Å [TiSe₆ octahedron, angles 83 to 96°]", "Se1": "1 Cr at 2.55 Å, 2 Ti at 2.57 and 2.67 Å and 2 Na at 2.94 and 2.96 Å", "Se2": "2 Ti at 2.55 and 2.56 Å, 1 Cr at 2.57 Å and 2 Na at 2.98 and 2.99 Å", "Se3": "1 Cr at 2.55 Å, 2 Ti at 2.57 and 2.66 Å and 2 Na at 2.95 and 2.96 Å"}, "shortest_distances_of_other_pairs_Å": {"Cr–Ti": 3.6, "Na–Na": 3.61}, "lowest_mixture_of_other_formulas": [{"formula": "NaCrSe2", "space_group": "R-3m", "share_of_atoms": 0.364, "formation_energy_eV_per_atom": -1.105, "structure_is_from": "the Materials Project"}, {"formula": "Na2Ti3Se6", "space_group": "C2/m", "share_of_atoms": 0.333, "formation_energy_eV_per_atom": -1.391, "structure_is_from": "Alexandria"}, {"formula": "NaTi3Se6", "space_group": "R-3", "share_of_atoms": 0.303, "formation_energy_eV_per_atom": -1.365, "structure_is_by_analogy": true}], "energy_above_that_mixture_meV_per_atom": 9}, "structure": {"cell": {"a": 6.34, "b": 6.379, "c": 7.377, "alpha": 72.56, "beta": 82.29, "gamma": 60.4}, "sites": [["Na", "2i", 0.3287, 0.8255, 0.4984], ["Cr", "1a", 0, 0, 0], ["Ti", "2i", 0.3474, 0.3064, 0.0005], ["Se", "2i", 0.0024, 0.2603, 0.2024], ["Se", "2i", 0.3182, 0.0801, 0.7808], ["Se", "2i", 0.3329, 0.5965, 0.2024]], "relaxed_in": "r²SCAN", "before_relaxation": {"source": "a calculated one from the Alexandria database", "space_group": "C2/m", "cell": {"a": 6.307, "b": 10.933, "c": 7.534, "beta": 106.49}, "sites": [["Na", "4g", 0, 0.1674, 0], ["Cr", "2c", 0, 0, 0.5], ["Ti", "4h", 0, 0.3321, 0.5], ["Se", "4i", 0.2592, 0, 0.2938], ["Se", "8j", 0.2352, 0.163, 0.7073]]}}, "notes_on_the_results": {"notes": ["The crystal's relaxation began in space group C2/m with 11 atoms in the primitive cell, and didn't keep that symmetry.", "Through its 6 Se, Na shares edges with 3 Na, 2 Cr and 4 Ti, and corners with 2 Cr and 4 Ti. Through its 6 Se, Cr shares edges with 4 Na and 6 Ti, and corners with 4 Na. Through its 6 Se, Ti shares edges with 4 Na, 3 Cr and 3 Ti, and corners with 4 Na.", "The formation energy is relative to bcc Na, antiferromagnetic bcc Cr, ω-Ti (lower in r²SCAN than its usual form) and trigonal Se.", "The magnetic order is undecided, since an order that lay near or below parallel spins in rougher runs has no final run on this structure.", "The band gap is indirect, from a point near k = (0.18, −0.11, 0.21) to the zone-boundary point k = (0.5, 0, 0). Both edges of the gap belong to the majority spin. The least direct gap within one spin lies at the zone-boundary point k = (0.5, 0, 0). Here k is in the reciprocal axes of the conventional cell.", "Without a U, the gap in r²SCAN of a compound with moments on an open d shell can be several times too narrow."]}, "run_times": {"relaxation_and_ground_state": ["The learned potential PET-OMat, first guess at the structure, which DFT may not use (11 atoms): 10 s on 4 vCPUs (AMD EPYC).", "r²SCAN single point, 2 runs (11 atoms): 15 s (180 k-points, light settings) and 19 s (40 k-points, spin-polarised) on 4 vCPUs (Intel Xeon).", "r²SCAN single point, 26 runs (spin-polarised): from 11 s (11 atoms, 180 k-points, light settings) to 2.8 min (44 atoms, 48 k-points, light settings) on 16 vCPUs, summing to 19 min.", "r²SCAN relaxation, 5 runs (spin-polarised): from 37 s (11 atoms, 180 k-points, 6 steps) to 2.7 min (44 atoms, 48 k-points, 6 steps) on 16 vCPUs, summing to 6.2 min.", "r²SCAN single point with band energies, 3 runs (11 atoms, 180 k-points, spin-polarised): from 25 s (bands at 89 k-points) to 55 s (bands at 305 k-points) on 16 vCPUs (Intel Xeon), summing to 1.8 min.", "Together these used 7.2 vCPU-hours."]}}